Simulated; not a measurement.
{"formula": "Ag2HgGeTe3Se", "space_group": "Cm", "property": "point defect", "of": {"defect": "Se vacancy"}, "method": {"name": "r²SCAN+rVV10 supercell at one k-point, searched from several starting structures in PBEsol, corrected for its size, and set against HSE06's band edges", "program": "VASP 6.6.1, with our DFT code for the band edges and the permittivity, and pydefect 0.10.1 for the correction", "known_error": "Seven anion vacancies' levels were 0.6 eV from measured ones on average; formation energies were 0.5 eV off for Schottky and Frenkel pairs, nearly all in halides, and a like calculation of neutral oxygen vacancies was 0.8 eV off."}, "notes": ["The remaining notes are on the crystal's structure and ground state.", "The ground state's two gaps alone don't show whether spin–orbit coupling has inverted the bands.", "r²SCAN+rVV10 puts Cu's and Ag's filled d levels too high, so such a compound's gap is typically 0.6 to 1.1 eV too narrow, and can close.", "With spin–orbit coupling a gap in r²SCAN+rVV10 is usually too narrow, unless the bands are inverted, so it needn't be nearer the real one than the gap without."], "caution": "Some of these results are doubtful; see the notes after them.", "values": {"host_band_gap_eV": 0.52, "stable_charges": [0], "further_charges_may_be_stable": true, "transition_levels": [], "formation_energy_with_fermi_level_at_valence_band_top_eV": {"0": 1.26}, "formation_energy_with_fermi_level_in_mid_gap_eV": 1.26, "growth_for_these_energies": {"favours_the_defect": "most", "chemical_potentials_from_elements_at_0_K_eV": {"Se": -0.42}, "in_equilibrium_with": ["the phases into which the crystal would decompose, in its place", "solid GeSe₂ from the Materials Project", "solid GeSe from Alexandria"]}, "opposite_growth": {"chemical_potentials_from_elements_at_0_K_eV": {"Se": -0.33}, "in_equilibrium_with": ["the phases into which the crystal would decompose, in its place", "elemental Te", "solid GeSe₂ from the Materials Project", "solid Hg₂GeTe₄ (structure by analogy)", "solid HgTe from the Materials Project"], "adds_to_formation_energy_eV": 0.1}}, "structure": {"cell": {"a": 8.814, "b": 8.83, "c": 7.515, "beta": 125.11}, "sites": [["Ag", "4b", 0, 0.2282, 0], ["Hg", "2a", 0.5667, 0, 0.4969], ["Ge", "2a", 0.0344, 0, 0.4705], ["Te", "2a", 0.6693, 0, 0.2061], ["Te", "4b", 0.1261, 0.2315, 0.7309], ["Se", "2a", 0.1574, 0, 0.2616]], "relaxed_in": "r²SCAN+rVV10", "starting_structure": "a calculated one from the Open Quantum Materials Database"}, "ground_state": {"method": "r²SCAN+rVV10", "program": "our DFT code", "energy_above_hull_meV_per_atom": 27, "magnetic_order": "none"}, "notes_on_the_results": {"notes": ["Charges from +2 to 0 were calculated, in a supercell of 48 atoms whose images lie 11.6 Å apart. There, at one mean-value k-point, away from Γ, VASP relaxed six defect structures with PBEsol, and then, with r²SCAN+rVV10, the best at each charge that the defect held. A relaxation stops, often at its first step in the second functional, once it is predicted to gain under 4 meV more in the first or 8 meV in the second, and that gain is counted. One that runs out of steps may have up to 50 meV left. The size correction (after Kumagai and Oba) uses a static permittivity taken as 13.0 to 16.6 by axis. In our DFT code's perturbation theory with r²SCAN a polar vibration is too near zero in frequency to fix the permittivity, and that vibration is taken as real and very soft. That functional gives this crystal a direct gap of only 0.18 eV, so the permittivity is a rough one, from a coarse k-mesh that avoids the points of high symmetry.", "Aligned by the mean electrostatic potential, HSE06's valence-band top lies 0.27 eV below r²SCAN+rVV10's, and its conduction-band bottom 0.10 eV above r²SCAN+rVV10's, whose gap is 0.15 eV with the supercell's settings. These values leave out spin–orbit coupling, which narrows the ground state's gap by 0.11 eV. Unless it is said below, a deep level stays put while those edges move, so its depth changes by that edge's shift.", "The defect is neutral at every Fermi level, with no level in the gap.", "At a charge of 0, its nearest Ge (at first 2.37 Å away) moves about 0.45 Å inwards, and its 2 nearest Ag (at first 2.59 Å away) move about 0.6 Å outwards.", "These energies put the crystal 27 meV per atom above its competing phases of other formulas, which is within the functional's error, so it is taken as level with them, which narrows the chemical potentials' range or fixes them.", "No run was made at a negative charge, since the search stops where PBEsol shows no level of the defect's own for more electrons, so such a state isn't ruled out.", "The remaining notes are on the crystal's structure and ground state.", "The crystal's relaxation moved far from the starting structure."]}, "run_times": {"this_property": ["Our DFT code, r²SCAN single point, 2 runs (8 atoms): 5 s (36 k-points) and 20 s (180 k-points) on 4 vCPUs.", "Our DFT code, r²SCAN single point with band energies, 3 runs (8 atoms): from 15 s (100 k-points, bands at 5 k-points) to 36 s (100 k-points, bands at 146 k-points) on 4 vCPUs, summing to 66 s.", "Our DFT code, r²SCAN single point with band energies (8 atoms, 100 k-points, bands at 5 k-points): 3 s on one H100 GPU.", "Our DFT code, HSE06 single point with band energies, 2 runs (8 atoms, 75 k-points): 1.9 min (bands at 2 k-points) and 3.6 min (bands at 5 k-points) on 16 vCPUs (AMD EPYC).", "Our DFT code, HSE06 single point (8 atoms, 75 k-points): 72 s on 16 vCPUs (AMD EPYC).", "Our DFT code, r²SCAN DFPT permittivity and Born charges with their ground state (8 atoms, 32 k-points): 5.5 min on 4 vCPUs (AMD EPYC 9R45).", "Our DFT code, r²SCAN DFPT Γ-point phonons with their ground state (8 atoms, 32 k-points): 24 min on 4 vCPUs (AMD EPYC 9R45).", "pydefect, finite-size charge corrections, 3 runs: 2 s each on 4 vCPUs, summing to 6 s.", "Its runs, timed or not, include those on the perfect crystal, and any on an element, but not those behind its hull of competing phases."]}}